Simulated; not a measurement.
{"formula": "Y2Ni9Ga", "space_group": "Cmmm", "property": "electric field gradients and quadrupole couplings", "method": {"name": "r²SCAN", "program": "our DFT code", "known_error": "In our tests on 74 crystals, none a known magnet or with a U, 83 quadrupole couplings lay typically 10% from the measured ones, but small ones can be far off, and in four salts with nearly degenerate d orbitals Fe's Mössbauer splittings were mostly 1.6 to 3 times too large."}, "notes": ["The gradients are for atoms at rest. Vzz is the tensor's principal value of largest size. A coupling is the size of eQVzz/h, for the isotope's tabulated quadrupole moment Q (Stone, IAEA, INDC(NDS)-0833, 2021). A site's number counts its element's sites in the structure's order.", "The gradient at Ni1, Ni2, Ni3 and Ni4 is less sure than the known error says. In our repeats of gradients over 0.3 × 10²¹ V/m² that passed our other checks, our DFT code's and VASP's sizes differed by over a quarter at 17 of 48 sites of Ni and 12 of 44 of Ir, against 4% of all others.", "The gradients are those of the magnetic state, whose order, uneven filling of the orbitals or slight distortion can give a site a gradient or an asymmetry that the structure's symmetry forbids. Where it makes a site's atoms differ, the largest is given. An NQR line leaves out the hyperfine field of that order, which would split it."], "caution": "Some of these results are doubtful; see the notes after them.", "values": {"sites": {"Y": {"Vzz_1e21_V_per_m2": 7.49, "asymmetry": 0.23}, "Ni1": {"Vzz_1e21_V_per_m2": -1.36, "asymmetry": 0.4, "isotope": "61Ni", "quadrupole_coupling_size_MHz": 5.34, "highest_NQR_line_MHz": 2.74}, "Ni2": {"Vzz_1e21_V_per_m2": -1.84, "asymmetry": 0.62, "isotope": "61Ni", "quadrupole_coupling_size_MHz": 7.22, "highest_NQR_line_MHz": 3.83}, "Ni3": {"Vzz_1e21_V_per_m2": 1.56, "asymmetry": 0.84, "isotope": "61Ni", "quadrupole_coupling_size_MHz": 6.12, "highest_NQR_line_MHz": 3.4}, "Ni4": {"Vzz_1e21_V_per_m2": -0.49, "asymmetry": 0.6, "isotope": "61Ni", "quadrupole_coupling_size_MHz": 1.91, "highest_NQR_line_MHz": 1.01}, "Ga": {"Vzz_1e21_V_per_m2": 8.18, "asymmetry": 0.76, "Vzz_axis": "along a", "isotope": "69Ga", "quadrupole_coupling_size_MHz": 33.8, "highest_NQR_line_MHz": 18.4}}}, "structure": {"cell": {"a": 4.883, "b": 8.389, "c": 7.909}, "sites": [["Y", "4k", 0, 0, 0.2375], ["Ni", "2b", 0.5, 0, 0], ["Ni", "4e", 0.25, 0.25, 0], ["Ni", "4f", 0.25, 0.25, 0.5], ["Ni", "8n", 0, 0.3312, 0.2483], ["Ga", "2c", 0.5, 0, 0.5]], "relaxed_in": "r²SCAN", "starting_structure": "a calculated one, made by putting other elements into a structure from the Materials Project or the Crystallography Open Database and relaxing it with the learned potential PET-OMat"}, "ground_state": {"method": "r²SCAN", "program": "our DFT code", "energy_above_hull_meV_per_atom": 4, "magnetic_order": "ferromagnetic"}, "notes_on_the_results": {"notes": ["By Löwdin's projections, Ga's p orbital along the axis of Vzz holds 0.85 electrons, and the two across it 0.96 each on average. These counts move charge from anions to cations, so they compare only between sites with like neighbours, and to about 0.03 electron. In our tests an imbalance of under 0.2 electron followed the gradient poorly.", "At Y, Ni1, Ni2, Ni3 and Ni4, a coarser mesh of k-points may change the gradient by up to a quarter, or by 0.04 × 10²¹ V/m² where it is small.", "Where the asymmetry is near 1, Vzz's sign and axis say little.", "The remaining notes are on the crystal's structure and ground state.", "DFT often gives a metal weak moments that the real one lacks, so this one's may not be real."]}, "run_times": {"this_property": ["Our DFT code, r²SCAN single point with electric field gradients, 2 runs (12 atoms, spin-polarised): 46 s (600 k-points) and 85 s (1,200 k-points) on 16 vCPUs (AMD EPYC).", "Our DFT code, r²SCAN single point (12 atoms, 600 k-points, spin-polarised): 61 s on 16 vCPUs (AMD EPYC).", "Together these used 51 vCPU-minutes."]}}